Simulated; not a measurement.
{"formula": "Ca2Pd5Zn5", "space_group": "Pmmm", "property": "relaxed structure and formation energy", "method": {"name": "r²SCAN", "program": "dft", "known_error": "On alloys and other crystals with few anions or none in our tests, it missed measured formation enthalpies by 0.05 eV per atom and volumes by 1.5% on average. Its competing phases and elements may have used any of our builds. Put on one zero, their energies agreed within 0.13 meV per atom in nine of ten, but about one magnetic run in fifty ended in another state."}, "notes": ["A learned potential took the relaxation's first steps, and DFT finished it. No distortion of lower symmetry was looked for, except any that an order of spins or orbitals brings, so the crystal may be unstable against one.", "The hull is built from a list of measured and predicted phases of these elements, in the same method. Most of those were relaxed by a learned potential and then loosely by DFT, which in a few left the potential's cell as it was.", "In our tests the cohesive energies of 22 transition metals missed by 0.4 eV per atom on average, and a compound carries its elements' errors in proportion.", "The states at the Fermi level are averaged over about 0.1 eV.", "A label such as Ca1 counts that element's sites, in the structure's order.", "The formation energy is relative to fcc Ca, fcc Pd (ferromagnetic in r²SCAN, unlike the real metal; the moments lower that metal by about 10 meV per Pd atom) and hcp Zn.", "Our list of phases has no other structure of this formula, so none was compared."], "structure": {"cell": {"a": 4.242, "b": 5.274, "c": 9.299}, "sites": [["Ca", "1a", 0, 0, 0], ["Ca", "1g", 0, 0.5, 0.5], ["Pd", "1d", 0.5, 0, 0.5], ["Pd", "2q", 0, 0, 0.3163], ["Pd", "2r", 0, 0.5, 0.1655], ["Zn", "1f", 0.5, 0.5, 0], ["Zn", "4v", 0.5, 0.2505, 0.2534]], "relaxed_in": "r²SCAN", "before_relaxation": {"source": "a calculated one from the Alexandria database", "space_group": "Pmmm", "cell": {"a": 4.3, "b": 5.332, "c": 9.374}, "sites": [["Ca", "1a", 0, 0, 0], ["Ca", "1g", 0, 0.5, 0.5], ["Pd", "1d", 0.5, 0, 0.5], ["Pd", "2q", 0, 0, 0.317], ["Pd", "2r", 0, 0.5, 0.1662], ["Zn", "1f", 0.5, 0.5, 0], ["Zn", "4v", 0.5, 0.25, 0.2531]]}}, "values": {"formation_energy_eV_per_atom": -0.625, "energy_above_hull_meV_per_atom": 5, "cohesive_energy_eV_per_atom": 3.29, "band_gap_eV": 0.0, "states_at_fermi_level_per_eV_per_atom": 0.3, "unenhanced_sommerfeld_coefficient_mJ_per_K2_per_mol_of_atoms": 0.71, "density_g_per_cm3": 7.5, "volume_Å3_per_atom": 17.34, "magnetic_order": "none", "dimensions_of_bonding": 3, "is_polar": false, "nearest_neighbours_Å": {"Pd–Zn": 2.57, "Ca–Pd": 2.94}, "neighbours": {"Ca1": "6 Pd (2 at 2.94 and 4 at 3.05 Å) and 12 Zn (4 at 3.38 and 8 at 3.43 Å)", "Ca2": "10 Pd (2 at 3.11, 4 at 3.14 and 4 at 3.38 Å) and 8 Zn at 3.39 Å", "Pd1": "4 Zn at 2.65 Å, 4 Pd at 2.72 Å and 4 Ca at 3.38 Å [distorted icosahedron]", "Pd2": "4 Zn at 2.57 Å, 4 Pd (2 at 2.72 and 2 at 2.99 Å) and 3 Ca (1 at 2.94 and 2 at 3.14 Å)", "Pd3": "6 Zn (2 at 2.62 and 4 at 2.63 Å), 3 Pd (2 at 2.99 and 1 at 3.08 Å) and 3 Ca (2 at 3.05 and 1 at 3.11 Å)", "Zn1": "4 Pd at 2.62 Å, 4 Zn at 2.70 Å and 4 Ca at 3.38 Å [distorted icosahedron]", "Zn2": "5 Pd (2 at 2.57, 2 at 2.63 and 1 at 2.65 Å), 3 Zn (1 at 2.63, 1 at 2.64 and 1 at 2.70 Å) and 4 Ca (2 at 3.39 and 2 at 3.43 Å) [distorted icosahedron]"}, "lowest_mixture_of_other_formulas": [{"formula": "CaPd2Zn3", "space_group": "P6/mmm", "share_of_atoms": 0.5, "formation_energy_eV_per_atom": -0.596, "structure_is_by_analogy": true}, {"formula": "PdZn", "space_group": "P4/mmm", "share_of_atoms": 0.25, "formation_energy_eV_per_atom": -0.596, "structure_is_from": "the Materials Project"}, {"formula": "Ca2Pd3Zn", "space_group": "R-3m", "share_of_atoms": 0.25, "formation_energy_eV_per_atom": -0.733, "structure_is_from": "Alexandria"}], "energy_above_that_mixture_meV_per_atom": 5}, "notes_on_the_results": {"notes": ["The relaxed crystal is itself among the listed phases, one from Alexandria.", "No lower state came from starting with parallel spins."]}, "run_times": {"relaxation_and_ground_state": ["The learned potential PET-MAD, first guess at the structure, which DFT may not use (12 atoms): 12 s on 4 vCPUs (AMD EPYC).", "r²SCAN single point, 4 runs (12 atoms): from 16 s (168 k-points, light settings) to 35 s (168 k-points, spin-polarised, light settings) on 4 vCPUs (AMD EPYC), summing to 1.7 min.", "r²SCAN single point (12 atoms, 432 k-points): 11 s on 16 vCPUs (AMD EPYC).", "r²SCAN relaxation, 2 runs (12 atoms, 4 steps): 11 s (180 k-points) and 18 s (432 k-points) on 16 vCPUs (AMD EPYC).", "r²SCAN single point with band energies (12 atoms, 210 k-points, bands at 210 k-points): 14 s on 16 vCPUs (AMD EPYC).", "Together these used 22 vCPU-minutes."]}}